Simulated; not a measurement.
{"series": "HfO2 with n Al on cation sites and n P on cation sites, in a cell of 32 formula units, stress-free", "what_changes": "the number n", "about": "These values are gathered from the members' own records, and the series may have further members that aren't given here. A pair of members is compared in the methods that have both. The methods disagree on it if two put it in opposite orders, each by more than any stated margin, and it's otherwise too close to tell if one is within that margin. Signs are counted likewise. A percentage is null where the mean size is within the margin. Agreement between methods doesn't show that they're right.", "quantities": [{"quantity": "the monoclinic (P2₁/c) phase's energy over the polar phase's, in meV per formula unit"}, {"quantity": "the tetragonal (P4₂/nmc) phase's energy over the polar phase's, in meV per formula unit"}, {"quantity": "the polar phase's gap, in eV", "methods_and_checks": ["DFT, from structures that the learned potential PET-MAD proposed. Each semilocal functional has its own relaxations, and any other method is a single point on those of r²SCAN+rVV10. The gap counts a defect's level. The nearest checks against measurements follow. The HSE06 gap, against a film of Hf0.5Zr0.5O2: 6% too high on 1 value (mark 10%). This met our marks."], "agreement": {"margin": 0.03, "all methods": {"on_each_pair's_order": {"agree": 1, "disagree": 0}}, "r²SCAN against r²SCAN+rVV10": {"on_each_pair's_order": {"agree": 1, "disagree": 0}, "mean_difference": 0.02, "mean_absolute_difference_as_percent_of_the_mean_size": 0.4}, "PBEsol against r²SCAN+rVV10": {"on_each_pair's_order": {"agree": 1, "disagree": 0}, "mean_difference": -0.595, "mean_absolute_difference_as_percent_of_the_mean_size": 12.2}, "LDA against r²SCAN+rVV10": {"on_each_pair's_order": {"agree": 1, "disagree": 0}, "mean_difference": -0.63, "mean_absolute_difference_as_percent_of_the_mean_size": 12.9}, "HSE06 against r²SCAN+rVV10": {"on_each_pair's_order": {"agree": 1, "disagree": 0}, "mean_difference": 1.16, "mean_absolute_difference_as_percent_of_the_mean_size": 23.7}}}, {"quantity": "the barrier to uniform reversal by the tetragonal structure, in meV per formula unit"}, {"quantity": "the barrier to uniform reversal across the cation planes, in meV per formula unit"}, {"quantity": "the barrier on the lowest free path found, in meV per formula unit"}, {"quantity": "the polarisation that reverses by the tetragonal structure, in μC/cm²", "methods_and_checks": ["DFT, from structures that the learned potential PET-MAD proposed. Each semilocal functional has its own relaxations, and any other method is a single point on those of r²SCAN+rVV10. The nearest checks against measurements follow, for r²SCAN+rVV10. The polarisation by the tetragonal route, against spontaneous ones inferred from Y-doped HfO2 films: 12% off on 3 values (mark 20%). This met our marks. That polarisation, against √3 times the remanent one of (111) HfO2 films with Ce, Y or Zr: 2.1 times as large on 5 values (mark 20%); the changes are 46% off; 2 of 2 go the right way. This missed our marks. A remanent value counts only the part of a film that is polar and switches."], "agreement": {"margin": 0.3, "all methods": {"on_each_pair's_order": {"agree": 1, "disagree": 0}}, "r²SCAN against r²SCAN+rVV10": {"on_each_pair's_order": {"agree": 1, "disagree": 0}, "mean_difference": -2.15, "mean_absolute_difference_as_percent_of_the_mean_size": 4.4}, "PBEsol against r²SCAN+rVV10": {"on_each_pair's_order": {"agree": 1, "disagree": 0}, "mean_difference": 0.5, "mean_absolute_difference_as_percent_of_the_mean_size": 1.0}, "LDA against r²SCAN+rVV10": {"on_each_pair's_order": {"agree": 1, "disagree": 0}, "mean_difference": 3.6, "mean_absolute_difference_as_percent_of_the_mean_size": 7.3}}}, {"quantity": "the polarisation that reverses across the cation planes, in μC/cm²", "methods_and_checks": ["DFT, from structures that the learned potential PET-MAD proposed. Each semilocal functional has its own relaxations, and any other method is a single point on those of r²SCAN+rVV10. The nearest checks against measurements follow, for r²SCAN+rVV10. The polarisation by the tetragonal route, against spontaneous ones inferred from Y-doped HfO2 films: 12% off on 3 values (mark 20%). This met our marks. That polarisation, against √3 times the remanent one of (111) HfO2 films with Ce, Y or Zr: 2.1 times as large on 5 values (mark 20%); the changes are 46% off; 2 of 2 go the right way. This missed our marks. A remanent value counts only the part of a film that is polar and switches."], "agreement": {"margin": 0.3, "all methods": {"on_each_pair's_order": {"agree": 1, "disagree": 0}}, "r²SCAN against r²SCAN+rVV10": {"on_each_pair's_order": {"agree": 1, "disagree": 0}, "mean_difference": 1.45, "mean_absolute_difference_as_percent_of_the_mean_size": 2.0}, "PBEsol against r²SCAN+rVV10": {"on_each_pair's_order": {"agree": 1, "disagree": 0}, "mean_difference": -0.5, "mean_absolute_difference_as_percent_of_the_mean_size": 0.7}, "LDA against r²SCAN+rVV10": {"on_each_pair's_order": {"agree": 1, "disagree": 0}, "mean_difference": -1.2, "mean_absolute_difference_as_percent_of_the_mean_size": 1.6}}}]}